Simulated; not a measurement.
{"formula": "AuGeSb2", "space_group": "I-42d", "property": "optical response and colour of a metal", "method": {"name": "r²SCAN+rVV10", "program": "dft", "known_error": "In our tests on 21 metals, its reflectance near 633 nm missed the measured one by 4 percentage points in the median, but by 19 to 28 in copper, TiN and AuAl₂, and in an earlier test by 38 in VN."}, "notes": ["The spectrum is that of independent particles, without local fields or spin–orbit coupling. The free electrons' damping isn't calculated, but taken as 0.1 eV. The transitions between bands are smeared by 0.1 eV, and their lifetimes, which would smooth peaks and dips, are left out.", "A reflectance is a flat surface's at normal incidence, and the colour is that of its mirror reflection in daylight. They and ε are means over polarisations. The film is free-standing and has that mean ε, and the sunlight is AM1.5G. The sphere is far smaller than the wavelength, and a value for a range is a mean over photon energy. The dip is the lowest clear local minimum from 390 to 750 nm, and its place is only rough.", "r²SCAN+rVV10 puts the filled d bands of Au too high, so any transitions from them begin too low, in a true metal by some tenths of an eV.", "The lowest plasmon is taken as the first energy at which ε₁ rises through zero with an ε₂ under 2, or under 5 if that zero is sharp. The strongest peak of energy loss can lie far higher. Over 8 eV ε₁ often grazes zero, so the plasmon can be many eV wide, and another zero could have counted. Its energy hasn't been tested against measurement."], "values": {"unscreened_plasma_energy_of_free_electrons_eV": 3.79, "least_unscreened_plasma_energy_over_polarisations_eV": 3.71, "polarisation_of_plasmon_and_onset": "none, as they are those of the mean ε", "lowest_plasmon_eV": 13.36, "interband_onset_eV": null, "reflectance_percent": {"450 nm": 43, "550 nm": 40, "633 nm": 44, "650 nm": 44}, "permittivity_at_633_nm": {"ε1": 2.0, "ε2": 13}, "dip_in_reflectance": {"wavelength_nm": 510, "reflectance_percent": 37}, "interband_ε2": {"0.5 eV": 31, "0.75 eV": 11, "1 eV": 16, "1.25 eV": 17, "1.5 eV": 19, "2 eV": 12, "3 eV": 13, "5 eV": 7.0}, "colour_CIELAB": {"L*": 70, "a*": 6, "b*": -2, "C*": 6}, "sunlight_absorbed_by_an_opaque_piece_percent": 51, "daylight_through_a_10_nm_film_percent": 37, "width_of_hyperbolic_range_eV": 0.0, "absorption_of_a_small_sphere_in_water_um2_per_um3": {"400 to 700 nm": 15, "700 to 1350 nm": 7.6}, "mean_interband_ε2_from_800_to_2500_nm": 17}, "structure": {"cell": {"a": 6.211, "c": 11.985}, "sites": [["Au", "4a", 0, 0, 0], ["Ge", "4b", 0, 0, 0.5], ["Sb", "8d", 0.2481, 0.25, 0.125]], "relaxed_in": "r²SCAN+rVV10", "starting_structure": "a calculated one from the Alexandria database"}, "ground_state": {"method": "r²SCAN+rVV10", "program": "dft", "energy_above_hull_meV_per_atom": 130, "magnetic_order": "none"}, "notes_on_the_results": {"notes": ["The free electrons' plasma energy is 3.79 eV (3.7 across c and 4.0 along c). The mean ε₁ first rises through zero at 0.91 eV, but with an ε₂ of 15 that is too damped to count as a plasmon. The lowest zero that is sharp, or has little loss, is the plasmon at 13.36 eV.", "Up to 8 eV, the mean ε₂ of the transitions between bands has local peaks of 19 at 1.5 eV and 15 at 3.6 eV. It is already over 1 at 0.3 eV, the lowest energy that is looked at, so no onset is given. A clear window, in which it stays under 1 just above the plasmon, is looked for only where the plasmon lies under 5 eV.", "At 633 nm, depending on the polarisation, it reflects 47% across c and 37% along c, a contrast of 9 points by the unrounded values.", "Between 0.5 and 5 eV, a small sphere of it in water absorbs with its most prominent peak at 2.28 eV, where its cross-section for each volume is 16 μm² per μm³ and ε is 2.4 + 10i for the polarisation that absorbs most. By 5 eV that cross-section has risen further, to 75. The sphere's plasmon needs ε₁ near −3.5 and a small ε₂.", "From 3.32 eV to 3.71 eV, ε₁ is negative for one polarisation and positive for another, and that is the widest of several such stretches. But to count as hyperbolic it has to be larger in size than ε₂ in both, and no such range is 0.05 eV wide. Within that stretch it comes nearest at 3.44 eV, where ε is 5.6 + 14i across c and −2.7 + 13i along c."]}, "run_times": {"this_property": ["r²SCAN+rVV10 single point with independent-particle optics (8 atoms, 245 k-points, 127 bands, k·p interpolation between the k-points): 80 s on 4 vCPUs (Intel Xeon)."]}}